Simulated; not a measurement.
{"formula": "GeSiS4", "space_group": "I-4", "property": "point defect", "of": {"defect": "Si on Ge's site"}, "method": {"name": "r²SCAN supercell at one k-point, searched from several starting structures in PBEsol, corrected for its size, and set against HSE06's band edges", "program": "VASP 6.6.1, with our DFT code for the band edges and the permittivity, and pydefect 0.10.1 for the correction", "known_error": "This sort of defect wasn't checked systematically, but donors' levels deeper than 0.1 eV were 0.4 eV from measured ones on average, and anion vacancies' 0.6 eV; formation energies were 0.5 eV off for Schottky and Frenkel pairs, nearly all in halides, and a like calculation of neutral oxygen vacancies was 0.8 eV off."}, "notes": ["Charges from +2 to −2 were calculated, in a supercell of 48 atoms whose images lie 11.2 Å apart. There, at one mean-value k-point, away from Γ, VASP relaxed 14 defect structures with PBEsol, and then, with r²SCAN, the best at each charge that the defect held. A relaxation stops, often at its first step in the second functional, once it is predicted to gain under 4 meV more in the first or 8 meV in the second, and that gain is counted. One that runs out of steps may have up to 50 meV left. The size correction (after Kumagai and Oba) uses a static permittivity of 7.2 to 8.6 by axis.", "An electron that might trap itself beside it wasn't sought. Only the nearest neighbours are listed, so longer bonds may be left out.", "The remaining notes are on the crystal's structure and ground state.", "The gap in r²SCAN is typically 20 to 30% too narrow, by our tests."], "caution": "Some of these results are doubtful; see the notes after them.", "values": {"stable_charges": null, "transition_levels": null, "formation_energy_with_fermi_level_at_valence_band_top_eV": null, "formation_energy_with_fermi_level_in_mid_gap_eV": null}, "structure": {"cell": {"a": 5.616, "c": 8.853}, "sites": [["Ge", "2a", 0, 0, 0], ["Si", "2c", 0, 0.5, 0.25], ["S", "8g", 0.223, 0.2591, 0.1288]], "relaxed_in": "r²SCAN", "starting_structure": "a calculated one from the Alexandria database"}, "ground_state": {"method": "r²SCAN", "program": "our DFT code", "energy_above_hull_meV_per_atom": 9, "magnetic_order": "none"}, "notes_on_the_results": {"notes": ["The band edges are HSE06's, by our DFT code, 3.6 eV apart. Aligned by the mean electrostatic potential, HSE06's valence-band top lies 0.46 eV below r²SCAN's, and its conduction-band bottom 0.30 eV above r²SCAN's, whose gap is 2.82 eV with the supercell's settings. Unless it is said below, a deep level stays put while those edges move, so its depth changes by that edge's shift.", "The defect's levels aren't settled, since at a charge of −2 the whole cell rearranged. Started from the same rearrangement, the perfect supercell gains nothing that matters in PBEsol, so the rearrangement is the defect's own, and reaches too far for this cell.", "The study goes on without counting those runs of the defect, so none of the numbers below is settled. As the Fermi level rises through the gap, the defect's charge goes from +1 to 0, then −2. (+1/0) lies 0.07 eV above the valence-band top and 3.51 eV below the conduction-band bottom: its hole traps itself on a pair of S that were 3.69 Å apart. That comes from the closed shell's own orbital, counted from the band edge, which avoids the self-interaction that spreads such a carrier. This level moves with that edge, so HSE06's shift is no part of its depth. This study doesn't try the perfect crystal, which may trap a hole as deeply by itself. (0/−2) lies 3.37 eV above the valence-band top and 0.21 eV below the conduction-band bottom. It takes more than one electron at once, but there the charge −1 lies 0.07 eV higher, so near that a negative U isn't shown.", "At a charge of 0, it has 4 S at 2.14 Å, where Ge had 4 S at 2.23 Å. At a charge of −2, it has 4 S at 2.11 to 2.15 Å, where Ge had 4 S at 2.23 Å. At a charge of +1 the defect has the trapped hole. It is shared by two S, which close from 3.69 to 3.32 Å and hold 43% and 37% of its orbital.", "Formation energy, not settled: 0.07 eV with the Fermi level in mid-gap (0.00 eV at the valence-band top and −0.36 eV at the conduction-band bottom), under the conditions of growth that favour the defect most, with chemical potentials, counted from the elements at 0 K, of −1.07 eV for Si and 0.00 eV for Ge, in equilibrium with solid SiS₂ from the Materials Project. Where the energy is below zero, the defect would form until it had moved the Fermi level. These energies put the crystal 9 meV per atom above its competing phases of other formulas, which is within the functional's error, so it is taken as level with them, which narrows the chemical potentials' range or fixes them.", "At a charge of −2 the defect can capture a hole from the valence-band top, which frees 3.29 eV. Its luminescence isn't settled, since its levels aren't, so these numbers are only for information. The atoms then move, by 4.9 amu^½ Å in mass-weighted distance, and give 0.69 eV to phonons, so the emission peaks at 2.60 eV. Of that relaxation, 0.10 eV is the correction for the cell's size, mostly for the ions' polarisation beyond it. The motion and its forces are only those within the cell. By the forces that set off that motion, the phonons' mean energy is 32 meV, and so the Huang–Rhys factor is 22. That makes the band 0.35 eV wide at half its height in the cold, and 0.47 eV at 300 K. The two states' parabolas cross 2.4 eV up, which is the classical barrier to capture without light. Any error in HSE06's gap passes into these energies. This capture is at the level (−1/−2), 3.29 eV above the valence-band top and 0.29 eV below the conduction-band bottom. That isn't among the levels above, since the state at a charge of −1 misses being stable by 0.07 eV where it comes nearest. In that state, with one unpaired electron and 71% of the atoms' spin on one Ge and two S, it has 4 S at 2.13 Å, where Ge had 4 S at 2.23 Å.", "At a charge of −2 at least one starting structure didn't settle, or rearranged the whole cell, and is left out. That near the conduction-band bottom, and at so high a charge, (0/−2) may not lie in the gap at all, given the error of the correction for the cell's size.", "These further numbers aren't settled. Another state at a charge of −2 isn't counted, since the whole cell rearranged. If it is counted, then by r²SCAN's own states, at +2, 0, −1 and −2, without the trapped one, (0/−2) lies 0.50 eV below the conduction-band bottom."]}, "run_times": {"this_property": ["Our DFT code, r²SCAN single point (6 atoms, 4×4×4 k-mesh): 13 s on 4 vCPUs (AMD EPYC 7571).", "Our DFT code, HSE06 single point with band energies (6 atoms, 4×4×4 k-mesh, bands at 2 k-points): 17 s on 16 vCPUs (AMD EPYC).", "Our DFT code, r²SCAN single point with band energies (6 atoms, 5×5×5 k-mesh, bands at 4 k-points): 7 s on 4 vCPUs (AMD EPYC).", "Our DFT code, r²SCAN DFPT Γ-point phonons, permittivity and Born charges with their ground state (6 atoms, 4×4×4 k-mesh, further k-points of its own for the field's response): 29 s on 4 vCPUs (Intel Xeon Platinum 8488C).", "pydefect, finite-size charge corrections, 23 runs: 1 to 3 s each on 4 vCPUs, summing to 46 s.", "Its runs, timed or not, include those on the perfect crystal, and any on an element, but not those behind its hull of competing phases."]}}